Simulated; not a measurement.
{"formula": "ZnGa3ON3", "space_group": "P1", "property": "relaxed structure and formation energy", "method": {"name": "r²SCAN", "program": "dft", "known_error": "On compounds other than oxides and halides in our tests, it missed measured formation enthalpies by 0.06 eV per atom and volumes by 1.6% on average. Its competing phases and elements may have used any of our builds. Put on one zero, their energies agreed within 0.13 meV per atom in nine of ten, but about one magnetic run in fifty ended in another state."}, "notes": ["A learned potential took the relaxation's first steps, and DFT finished it. No distortion of lower symmetry was looked for, except any that an order of spins or orbitals brings, so the crystal may be unstable against one.", "The hull is built from a list of measured and predicted phases of these elements, in the same method. Most of those were relaxed by a learned potential and then loosely by DFT, which in a few left the potential's cell as it was.", "A label such as Zn1 counts that element's sites, in the structure's order.", "The formation energy is relative to hcp Zn, α-Ga, O₂ molecules and N₂ molecules.", "The gap of an oxide of Zn, Cd, In or tetravalent Sn in r²SCAN is often half the real one."], "caution": "Some of these results are doubtful; see the notes after them.", "values": {"formation_energy_eV_per_atom": -0.846, "energy_above_hull_meV_per_atom": 58, "cohesive_energy_eV_per_atom": 4.25, "band_gap_eV": 0.57, "gap_is_direct": true, "least_direct_gap_eV": 0.57, "density_g_per_cm3": 5.98, "volume_Å3_per_atom": 11.55, "magnetic_order": "none", "dimensions_of_bonding": 3, "is_polar": true, "nearest_neighbours_Å": {"Ga–N": 1.87, "Ga–O": 1.91, "Zn–N": 1.93}, "neighbours": {"Zn1": "3 N (1 at 1.93, 1 at 1.94 and 1 at 1.96 Å) and 1 O at 2.23 Å [ZnN₃O tetrahedron, uneven bonds, angles 104 to 115°]", "Zn2": "1 N at 1.95 Å and 3 O (1 at 1.99, 1 at 2.00 and 1 at 2.10 Å) [ZnNO₃ tetrahedron, angles 101 to 115°]", "Zn3": "2 N at 1.93 Å and 2 O at 2.01 and 2.20 Å [ZnN₂O₂ tetrahedron, angles 99 to 114°]", "Zn4": "3 N (1 at 1.98 and 2 at 1.99 Å) and 1 O at 2.12 Å [ZnN₃O tetrahedron]", "Ga1, Ga3, Ga5, Ga7, Ga10, Ga11 and Ga12": "3 N at 1.87 to 2.00 Å and 1 O at 1.93 to 2.02 Å [GaN₃O tetrahedron, angles 103 to 114°]", "Ga2, Ga4, Ga6 and Ga8": "4 N at 1.89 to 1.99 Å [GaN₄ tetrahedron]", "Ga9": "2 O at 1.91 and 1.92 Å and 2 N at 1.92 and 1.94 Å [GaO₂N₂ tetrahedron, angles 105 to 113°]", "O1": "3 Ga (1 at 2.00, 1 at 2.01 and 1 at 2.02 Å) and 1 Zn at 2.10 Å", "O2, O3 and O4": "2 Ga at 1.91 to 1.94 Å and 2 Zn at 1.99 to 2.23 Å", "N1, N4, N5, N6 and N11": "3 Ga at 1.88 to 1.97 Å and 1 Zn at 1.95 to 1.99 Å", "N2 and N8": "2 Ga at 1.87 to 1.93 Å and 2 Zn at 1.93 to 1.94 Å", "N3, N7, N9, N10 and N12": "4 Ga at 1.90 to 2.00 Å"}, "shortest_distances_of_other_pairs_Å": {"Zn–Ga": 3.05, "Ga–Ga": 3.1, "Zn–Zn": 3.15}, "lowest_mixture_of_other_formulas": [{"formula": "GaN", "space_group": "P6_3mc", "share_of_atoms": 0.5, "formation_energy_eV_per_atom": -0.653, "structure_is_from": "the Materials Project"}, {"formula": "ZnGaON", "space_group": "P3m1", "share_of_atoms": 0.5, "formation_energy_eV_per_atom": -1.154, "structure_is_from": "our own calculations"}], "energy_above_that_mixture_meV_per_atom": 58}, "structure": {"cell": {"a": 6.407, "b": 6.407, "c": 10.395, "alpha": 89.85, "beta": 89.96, "gamma": 60.01}, "sites": [["Zn", "1a", 0, 0, 0], ["Zn", "1a", 0.1612, 0.1765, 0.7457], ["Zn", "1a", 0.4941, 0.011, 0.9996], ["Zn", "1a", 0.6654, 0.6676, 0.2415], ["Ga", "1a", 0.0084, 0.4957, 0.9902], ["Ga", "1a", 0.1658, 0.1701, 0.2351], ["Ga", "1a", 0.1679, 0.6593, 0.7366], ["Ga", "1a", 0.1688, 0.664, 0.2368], ["Ga", "1a", 0.4964, 0.4934, 0.9916], ["Ga", "1a", 0.4988, 0.5008, 0.4819], ["Ga", "1a", 0.5087, 0.9958, 0.4805], ["Ga", "1a", 0.6632, 0.171, 0.235], ["Ga", "1a", 0.6634, 0.1731, 0.7357], ["Ga", "1a", 0.6726, 0.6586, 0.7364], ["Ga", "1a", 0.9952, 0.5099, 0.4811], ["Ga", "1a", 0.9954, 0.995, 0.4827], ["O", "1a", 0.1663, 0.1653, 0.5441], ["O", "1a", 0.5125, 0.9933, 0.788], ["O", "1a", 0.6707, 0.6562, 0.038], ["O", "1a", 0.9936, 0.9939, 0.786], ["N", "1a", 0.0072, 0.4969, 0.3005], ["N", "1a", 0.1594, 0.1763, 0.0499], ["N", "1a", 0.1672, 0.6665, 0.5505], ["N", "1a", 0.1703, 0.6598, 0.0501], ["N", "1a", 0.4945, 0.0098, 0.2996], ["N", "1a", 0.4957, 0.4973, 0.3], ["N", "1a", 0.4989, 0.5015, 0.7996], ["N", "1a", 0.6647, 0.1745, 0.0502], ["N", "1a", 0.666, 0.1676, 0.5506], ["N", "1a", 0.6657, 0.6665, 0.5498], ["N", "1a", 0.9934, 0.5125, 0.8013], ["N", "1a", 0.9998, 0.0005, 0.2998]], "relaxed_in": "r²SCAN", "before_relaxation": {"source": "a calculated one from the Open Quantum Materials Database", "space_group": "P1", "cell": {"a": 6.427, "b": 6.428, "c": 10.417, "alpha": 89.87, "beta": 89.98, "gamma": 60.01}, "sites": [["Zn", "1a", 0, 0, 0], ["Zn", "1a", 0.1608, 0.1776, 0.7459], ["Zn", "1a", 0.4939, 0.0115, 0.9996], ["Zn", "1a", 0.6656, 0.6671, 0.2425], ["Ga", "1a", 0.0094, 0.4949, 0.9914], ["Ga", "1a", 0.1663, 0.1694, 0.236], ["Ga", "1a", 0.1683, 0.6589, 0.7376], ["Ga", "1a", 0.1687, 0.664, 0.2377], ["Ga", "1a", 0.4959, 0.4935, 0.9929], ["Ga", "1a", 0.4987, 0.5011, 0.4827], ["Ga", "1a", 0.5095, 0.9955, 0.4813], ["Ga", "1a", 0.6633, 0.1705, 0.2356], ["Ga", "1a", 0.6629, 0.1742, 0.7368], ["Ga", "1a", 0.6729, 0.6579, 0.7374], ["Ga", "1a", 0.9949, 0.5106, 0.4817], ["Ga", "1a", 0.995, 0.9949, 0.4834], ["O", "1a", 0.1663, 0.1655, 0.5448], ["O", "1a", 0.5122, 0.9933, 0.7893], ["O", "1a", 0.6706, 0.6568, 0.0392], ["O", "1a", 0.9939, 0.9941, 0.7879], ["N", "1a", 0.0077, 0.4963, 0.3011], ["N", "1a", 0.1594, 0.1759, 0.0509], ["N", "1a", 0.1673, 0.6668, 0.5516], ["N", "1a", 0.17, 0.6602, 0.0511], ["N", "1a", 0.4948, 0.0094, 0.3003], ["N", "1a", 0.4957, 0.4967, 0.3008], ["N", "1a", 0.4987, 0.5022, 0.8011], ["N", "1a", 0.6649, 0.1748, 0.0509], ["N", "1a", 0.666, 0.1679, 0.5518], ["N", "1a", 0.6656, 0.6666, 0.5509], ["N", "1a", 0.9932, 0.5131, 0.8027], ["N", "1a", 0.9999, 0.0002, 0.3004]]}}, "notes_on_the_results": {"notes": ["With a gap as narrow as this crystal's, r²SCAN can put the wrong valley lowest, as it does in Ge.", "Through its 1 to 3 O and 1 to 3 N, each Zn shares corners with 1 to 4 Zn (Zn–N/O–Zn 100 to 112°) and 8 to 11 Ga. Through its 0 to 2 O and 2 to 4 N, each Ga shares corners with 1 to 6 Zn and 6 to 11 Ga (Ga–N/O–Ga 105 to 117°).", "Another structure of this formula, one from the Materials Project in space group P1 too but with its atoms arranged differently, lies 25 meV per atom above the crystal.", "No moments survive from a start with parallel spins.", "The band gap is direct, at Γ."]}, "run_times": {"relaxation_and_ground_state": ["The learned potential PET-MAD, first guess at the structure, which DFT may not use (32 atoms): 13 s on 4 vCPUs (Intel Xeon).", "r²SCAN single point, 3 runs (32 atoms): from 37 s (108 k-points) to 50 s (144 k-points) on 16 vCPUs (AMD EPYC), summing to 2.1 min.", "r²SCAN relaxation (32 atoms, 60 k-points, 4 steps): 38 s on 16 vCPUs (AMD EPYC).", "r²SCAN single point with band energies, 2 runs (32 atoms, 75 k-points): 30 s (bands at 10 k-points) and 2.2 min (bands at 232 k-points) on 16 vCPUs (AMD EPYC).", "Together these used 89 vCPU-minutes."]}}